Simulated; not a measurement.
{"formula": "Y2In3Ga2", "space_group": "Cmmm", "property": "orbital make-up of the electronic states", "method": {"name": "r²SCAN, with Löwdin's projections of the states", "program": "our DFT code", "known_error": "In our tests on 61 crystals, our DFT code and VASP agreed within 0.05 eV on a centre and 1 point on a share nine times in ten, but another choice of orbitals often changes a share by 10 to 60% of itself, and typically moves a centre by 0.1 eV, or by 0.3 for an early metal's d and 0.7 for a metal's p."}, "notes": ["Our DFT code projects the states on free atoms' orbitals, made orthogonal by Löwdin's method, and our own script averages over energy, so counts and shares are approximate.", "A shell's centre is the mean energy of the middle 80% of its filled states, over all its element's atoms, and its marks are the means around their 10% and 90% points. Its count includes its share of the bonds, so a formally empty shell has one too.", "Energies are from the Fermi level, and states are counted down to −17 eV. A shell may have gaps between its marks, so its centre is a mean and needn't be a level. Weight in a distant band can pull a mark far out, and the centre too.", "Densities of states are of both spins, and are converged to about 5%, except beside narrow peaks and in dips. Those at the Fermi level are averaged over about 0.1 eV, so beside a steep edge they take in its tail.", "The rest of the states lies in shells that aren't named, such as most elements' outer s, or in no orbital, as between the atoms. Most metals' empty p shells aren't projected on, so their neighbours' counts and shares take in part of that weight.", "The d shell of Y is wide enough to take in part of the neighbours' states, so its weight in the filled states and at the Fermi level can be too high.", "These states are calculated without spin–orbit coupling, which would split In 5p."], "values": {"filled_shells": {"Y 4d": {"electrons_per_atom": 2.1, "centre_eV": -1.9, "lower_mark_eV": -6.4, "upper_mark_eV": -0.3}, "In 5s": {"electrons_per_atom": 1.1, "centre_eV": -5.28, "lower_mark_eV": -8.3, "upper_mark_eV": -1.6}, "In 5p": {"electrons_per_atom": 1.9, "centre_eV": -2.9, "lower_mark_eV": -7.2, "upper_mark_eV": -0.6}, "Ga 4s": {"electrons_per_atom": 1.0, "centre_eV": -7.07, "lower_mark_eV": -9.2, "upper_mark_eV": -3.0}, "Ga 4p": {"electrons_per_atom": 2.4, "centre_eV": -2.76, "lower_mark_eV": -7.0, "upper_mark_eV": -0.8}}, "states_at_the_fermi_level_per_eV_per_atom": 0.5, "mean_states_per_eV_per_atom_in_ranges_from_the_fermi_level": {"−1.5 to 0 eV": 0.6, "−0.3 to 0 eV": 0.47, "0 to 0.3 eV": 0.4, "0 to 1.5 eV": 0.44}, "shares_at_the_fermi_level_percent": {"Y 4d": 56, "In 5p": 25, "Ga 4p": 10, "In 5s": 5, "Ga 4s": 1, "the rest": 4}, "states_at_the_fermi_level_per_eV_per_atom_of_its_element": {"Y 4d": 0.97, "In 5s": 0.056, "In 5p": 0.29, "Ga 4s": 0.025, "Ga 4p": 0.17}}, "structure": {"cell": {"a": 4.032, "b": 19.451, "c": 4.25}, "sites": [["Y", "4i", 0, 0.1688, 0], ["In", "2a", 0, 0, 0], ["In", "4j", 0, 0.4245, 0.5], ["Ga", "4j", 0, 0.286, 0.5]], "relaxed_in": "r²SCAN", "starting_structure": "a calculated one from the Alexandria database"}, "ground_state": {"method": "r²SCAN", "program": "our DFT code", "energy_above_hull_meV_per_atom": 92, "magnetic_order": "none"}, "notes_on_the_results": {"notes": ["Within 1.5 eV of the Fermi level the density of states, per eV and atom and averaged over about 0.1 eV, is highest (0.95) at −1.10 eV. It stays above half of that from −1.53 to −0.53 eV, which reaches beyond those 1.5 eV. Within 1.5 eV of the Fermi level it is lowest (0.34) at +0.25 eV."]}, "run_times": {"this_property": ["Our DFT code, r²SCAN single point with density of states (7 atoms, 9×9×9 k-mesh, 4,624-point k-mesh for the density of states): 33 s on 16 vCPUs (AMD EPYC)."]}}